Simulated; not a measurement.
{"material": "amorphous As₅Se₆₈Te₂₇", "nominal_atomic_percent": {"As": 5.0, "Se": 68.0, "Te": 27.0}, "how_its_cells_were_made": "A learned potential (a NEP) cooled 6 melts of about 100 atoms (starting temperature 1200 K) at 0.7 K/ps, under 0.3 GPa, and another, PET-MAD, annealed them. VASP, in r²SCAN+rVV10 without spin, then relaxed each glass's atoms and volume at 0 K. The melts were cooled under a load, which was chosen to bring six trial glasses near their measured densities. So fast a quench leaves more disorder than a real glass has, and the composition may really crystallise or unmix.", "cell": "Number 2 of 6. One cell's values scatter about the glass's.", "atoms_in_the_cell": {"As": 6, "Se": 69, "Te": 27}, "structure": {"method": "A learned potential's quench, last relaxed in r²SCAN+rVV10 by our DFT code.", "cubic_cell_side_angstrom": 14.825, "positions_angstrom": {"As": [[6.73, 3.69, 5.04], [4.44, 8.13, 13.84], [13.59, 1.67, 8.75], [11.99, 9.01, 12.15], [5.23, 4.74, 13.56], [3.9, 7.62, 3.76]], "Se": [[9.16, 12.76, 1.31], [10.7, 8.32, 10.18], [12.47, 7.44, 8.84], [5.26, 1.78, 4.84], [7.24, 8.48, 6.72], [8.12, 9.3, 11.74], [2.48, 14.58, 13.02], [1.47, 9.36, 1.72], [4.2, 6.15, 0.42], [0.37, 14.42, 11.9], [10.17, 2.33, 9.8], [0.42, 8.77, 10.2], [5.03, 5.01, 9.99], [12.33, 2.14, 6.71], [2.92, 13.14, 9.75], [2.44, 9.36, 11.2], [12.67, 10.46, 0.41], [1.85, 13.94, 2.27], [11.2, 8.33, 2.4], [13.5, 3.45, 3.29], [0.81, 4.12, 11.99], [10.36, 12.68, 9.25], [14.21, 9.01, 5.86], [0.43, 0.71, 3.29], [8.18, 5.11, 8.04], [14.77, 6.44, 1.02], [6.4, 3.41, 10.92], [8.58, 12.39, 12.09], [5.91, 10.76, 8.74], [12.72, 6.38, 14.72], [9.07, 2.91, 4.67], [7.0, 4.26, 1.47], [3.99, 2.7, 14.08], [3.26, 7.09, 7.56], [10.12, 9.6, 4.13], [11.72, 1.13, 1.47], [6.51, 3.45, 7.4], [8.9, 2.85, 1.3], [2.09, 8.49, 13.46], [11.11, 6.13, 3.14], [7.32, 0.04, 9.83], [4.64, 9.64, 0.94], [11.36, 4.3, 9.88], [1.54, 8.03, 3.78], [13.13, 6.87, 12.44], [7.46, 7.65, 2.74], [13.49, 3.07, 12.27], [5.6, 13.02, 6.56], [8.61, 5.79, 11.98], [8.43, 6.15, 1.2], [5.4, 0.3, 7.48], [14.5, 14.32, 8.31], [9.18, 0.6, 4.51], [4.23, 9.71, 4.86], [2.38, 4.26, 2.98], [9.22, 2.69, 13.78], [7.95, 7.61, 13.44], [6.58, 9.78, 4.84], [4.78, 11.53, 12.35], [10.31, 4.66, 13.09], [4.13, 6.09, 5.64], [3.74, 5.71, 11.89], [12.11, 8.52, 6.74], [1.63, 3.53, 7.84], [0.11, 11.22, 6.37], [4.74, 2.03, 2.46], [8.69, 14.73, 11.8], [13.66, 10.35, 11.02], [11.84, 0.6, 10.05]], "Te": [[7.17, 9.7, 1.1], [11.53, 11.74, 3.81], [9.19, 10.83, 8.04], [10.61, 14.15, 14.73], [8.32, 12.51, 5.96], [8.74, 6.45, 6.02], [0.58, 3.9, 1.42], [12.68, 12.49, 6.2], [13.87, 0.94, 13.63], [9.88, 14.53, 7.02], [12.79, 12.51, 13.79], [12.14, 4.62, 7.35], [0.94, 5.91, 7.75], [2.92, 12.23, 13.9], [2.27, 14.73, 7.86], [3.32, 10.95, 8.51], [5.68, 0.81, 13.73], [13.32, 5.67, 4.42], [14.81, 11.35, 1.77], [12.8, 14.74, 3.52], [6.77, 12.3, 13.92], [3.49, 13.56, 4.33], [6.56, 0.38, 1.8], [1.92, 2.61, 10.31], [5.17, 1.1, 10.69], [5.42, 12.75, 2.63], [6.35, 8.56, 10.03]]}}, "density": {"method": "The volume that VASP's r²SCAN+rVV10 gave after the learned potential's quench.", "known_error": "It was about 4% under the measured density in 32 chalcogenide glasses and films.", "g_per_cm3": 4.76}, "thermal_conductivity": {"method": "Calculated by the harmonic theory of Allen and Feldman, in r²SCAN+rVV10 without spin, by our plane-wave PAW DFT code. That relaxed the cell's atoms again at its volume, to 0.003 eV/Å, and found its force constants by perturbation theory, at 300 eV and Γ. They were interpolated to 4×4×4 wavevectors, with the long-ranged forces of the Born charges. A mode's diffusivity sums its couplings to the others by the heat flux, and we gave that sum's delta function a Gaussian's standard deviation of 0.3 meV, which is four spacings of the lower half of the modes. The modes have Bose–Einstein statistics, and the structure is frozen at every temperature. Anharmonicity, the long free paths of sound waves, any electrons' heat and a film's interfaces are left out.", "known_error": "It usually reads low, and it failed its check on changes. For about 35 chalcogenide glasses and films at room temperature, it gave a median of about 0.75 of the measured value, and 0.6 to 1.15 for eight in ten. Most bulk selenides read about 0.7, as did Ge₂Sb₂Te₅, the best-measured film, while one laboratory's films and two Te-rich glasses mostly read high. It followed the changes among bulk Ge–Ga–Se glasses, but among like tellurides it did worse than assuming none. Other temperatures are unchecked, and many such glasses soften or crystallise below 600 K.", "at_300_k_w_per_m_k": 0.14, "along_x_y_and_z_at_300_k_w_per_m_k": [0.128, 0.152, 0.142], "by_temperature_w_per_m_k": {"100 K": 0.131, "150 K": 0.137, "200 K": 0.139, "250 K": 0.14, "300 K": 0.14, "400 K": 0.141, "500 K": 0.141, "600 K": 0.141}}, "dielectric_response": {"method": "Perturbation theory in r²SCAN+rVV10 by our DFT code, on one shifted k-point, with the ions' part from the harmonic modes at Γ. One soft mode can dominate that part in a cell.", "known_error": "These weren't checked against measurements, and defect levels in a quenched cell's gap can inflate them. In 99 chalcogenide cells the electronic constant was a median 6% above that of a method in VASP, and the static one 9%. In this cell, the program warned that the k-points may be too few for this response.", "electronic_dielectric_constant": 11.9, "static_dielectric_constant": 23.2, "mean_born_charges_e": {"As": 1.84, "Se": -0.52, "Te": 0.91}}, "run_times": ["r²SCAN+rVV10 relaxation, perturbation theory with a field and Allen–Feldman sums in our DFT code (102 atoms): 4,056 s on 16 vCPUs (AMD EPYC)."]}